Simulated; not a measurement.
{"material": "amorphous SiO₂/largely crystalline HfO₂ with an oxide layer of 75% Y and 25% Nb", "family": "dipole layers between amorphous silica and largely crystalline hafnia", "design": {"dopant": "Nb", "codopant": "Y", "share": 75}, "added_cations_1e14_per_cm2": {"Nb": 1.81, "Y": 5.44}, "method": "Learned potentials made this structure. NEP89 quenched the two films, and PET-MAD relaxed them, and then, with every mass set to 25 u, melted the middle of the stack at 5000 K, held it at 3200 K for 4.5 ps, cooled it to 1400 K in 9 ps and then to 100 K, and relaxed it. r²SCAN at 500 eV (PAW, Γ point, dipole correction) then relaxed it for up to 12 steps, towards 0.12 eV/Å. Atoms tagged 0 stayed where the potentials put them, and those tagged 2 moved as one body. The undoped stacks' and crystalline oxides' values were calculated beforehand in the DFT code, with the same PAW files. A threshold shift is the vacuum step of a blank, which is the same stack with a layer of HfO₂, less this stack's.", "check_against_measurements": "This method missed its check: for six elements, differences between mean shifts were 0.32 V off, where 0.25 was allowed and predicting no change gives 0.44. That supports a large change's direction, and not its size. The other quantities are unchecked. No measured shift was compared for Nb. Measured with Y alone, in other stacks: −0.14 V for 0.1 nm of its oxide, and −0.22 V for 0.7 nm (Zheng et al., IEEE Transactions on Electron Devices, 2022).", "limits": "There is no silicon channel, gate metal or fixed charge, and the layer was put at the interface by hand. The potentials have no explicit long-range electrostatics. PET-MAD's energies favour large dipoles more than r²SCAN's do, so it probably exaggerates differences between layers. The slab's free faces can set its gap. The melt's height is fixed by an assumed volume for each oxide, which the added thickness mostly repeats.", "note": "This is one small glass. Its step scatters from glass to glass by 0.6 to 1.2 V, depending on the layer, so only the mean of many is a prediction. A state's shares are as the DFT code divides it among the atoms, and another division would give other shares.", "zero_of_the_shifts": "The blank only adds HfO₂ to HfO₂, which should shift nothing, yet its vacuum step lies 0.26 ± 0.05 V from that of the stack with no layer, for an unknown cause. So the zero of these shifts is unsure by about that much, and those from the blank were mostly more negative than the measured ones.", "threshold_shift_of_all_cells_V": {"mean": -0.374, "standard_error": 0.071, "cells": 128, "mean_from_the_stack_with_no_layer": -0.109}, "r2SCAN": {"vacuum_step_hafnia_less_silica_eV": -1.75, "slab_gap_eV": 4.043, "highest_filled_state_shares": {"O": 0.94, "Si": 0.02, "Hf": 0.0, "Nb": 0.0, "Y": 0.03}, "lowest_empty_state_shares": {"O": 0.35, "Si": 0.0, "Hf": 0.1, "Nb": 0.51, "Y": 0.04}, "threshold_shift_V": 0.866, "largest_force_left_eV_per_angstrom": 0.078, "dopants": {"Nb": {"effective_coordination_number": 4.61, "oxygen_bond_angstrom": 1.925, "share_of_its_oxygens_on_Si": 0.1, "share_of_its_oxygens_on_Hf": 0.7}, "Y": {"effective_coordination_number": 5.22, "oxygen_bond_angstrom": 2.263, "share_of_its_oxygens_on_Si": 0.43, "share_of_its_oxygens_on_Hf": 0.48}}, "Si_O_Si_bridges": 43, "oxygens_on_one_Si": 10, "O_O_bonds": 0}, "structure_from_the_learned_potentials": {"cell_angstrom": [10.5, 10.5, 29.0], "elements": "O Si O O O O Si O O O Si O O Si O O Si Si Si O O Si O O O Si Si O Si O O O Si O O Si Si O O Si O Si O Si O O O O Si Si O O Si O O Si O O Si O O O O O O O Si O O O Si O O O Hf O O O O O Hf O O Hf O O Hf O O O Hf O O O Hf O O O Hf O Hf O O O O O O O O O O O Hf O O Hf Hf Hf O O Hf O O Hf Hf Hf Hf Hf Hf Hf O O O Hf Hf Hf O O O O O O Hf O O Nb O O Y O O Y Y O O Y O Nb Y O O Y O O O O", "tags": "0100100010110011011101001011001101001001100010000001001000010111011011111122122211121122122121122121112221121222221121222221212221111111211112121111111111111111111111", "positions_angstrom": [[7.891, 5.193, 6.16], [9.33, 1.859, 10.115], [6.822, 0.282, 7.889], [1.609, 0.13, 7.84], [1.746, 1.466, 10.125], [0.536, 1.276, 5.718], [8.693, 3.921, 6.824], [8.406, 7.182, 7.861], [4.183, 6.804, 11.964], [0.491, 7.145, 7.753], [8.92, 4.659, 9.928], [7.787, 1.82, 9.694], [2.058, 3.404, 5.21], [9.74, 7.282, 8.799], [9.711, 6.087, 9.935], [7.011, 8.826, 9.754], [4.563, 2.6, 8.098], [2.97, 7.628, 11.326], [0.188, 4.882, 15.127], [7.418, 4.766, 10.455], [5.439, 8.671, 7.593], [9.786, 9.491, 11.159], [3.94, 5.146, 5.071], [1.858, 6.798, 5.48], [3.056, 4.962, 9.654], [4.308, 0.776, 5.769], [6.072, 5.628, 10.732], [2.978, 0.412, 16.511], [6.03, 9.64, 8.743], [7.02, 7.79, 5.687], [8.488, 8.806, 11.925], [1.722, 6.913, 12.099], [7.302, 1.797, 8.155], [9.913, 8.674, 9.72], [4.41, 7.724, 5.325], [0.564, 7.515, 6.157], [7.011, 8.432, 11.337], [9.622, 7.086, 5.529], [4.414, 2.258, 5.021], [3.716, 3.828, 10.618], [9.584, 0.637, 11.139], [1.221, 1.483, 8.642], [6.127, 2.892, 8.196], [3.434, 6.524, 5.807], [9.523, 5.8, 14.406], [3.928, 3.719, 7.144], [5.436, 10.142, 5.412], [4.317, 1.161, 7.361], [8.194, 6.815, 6.28], [3.628, 3.622, 5.555], [8.135, 2.38, 6.871], [2.274, 3.218, 17.161], [0.884, 2.815, 6.139], [3.536, 6.479, 7.417], [10.088, 1.515, 8.742], [1.424, 10.497, 6.218], [8.848, 4.271, 8.384], [2.868, 0.084, 5.482], [5.616, 8.594, 5.976], [9.654, 3.374, 10.678], [0.703, 9.109, 5.899], [3.192, 9.235, 11.586], [2.776, 3.489, 11.899], [4.928, 10.277, 9.795], [10.112, 3.799, 6.05], [4.047, 2.599, 9.626], [3.748, 6.281, 8.986], [1.507, 2.741, 7.655], [5.343, 6.171, 9.367], [6.741, 6.867, 11.556], [4.59, 10.09, 11.383], [3.002, 7.528, 9.702], [5.051, 0.478, 18.382], [8.252, 8.404, 17.631], [10.125, 0.645, 22.45], [8.378, 10.029, 22.163], [10.154, 0.804, 20.409], [6.626, 9.707, 23.975], [8.376, 7.306, 21.971], [8.373, 2.056, 21.963], [10.333, 4.885, 18.733], [1.559, 4.003, 19.559], [9.771, 3.008, 19.118], [4.874, 8.56, 23.552], [10.167, 6.146, 20.321], [4.331, 8.568, 17.829], [1.374, 8.562, 23.556], [1.374, 4.783, 22.165], [0.058, 0.57, 16.1], [4.874, 10.03, 22.16], [8.374, 3.307, 23.549], [6.619, 4.788, 16.728], [8.375, 4.781, 22.163], [1.422, 6.258, 18.325], [8.272, 7.523, 19.718], [3.126, 2.014, 23.919], [3.129, 7.266, 23.928], [8.37, 5.823, 18.48], [6.625, 5.894, 22.454], [3.114, 1.144, 20.127], [10.023, 9.648, 17.516], [1.489, 8.87, 18.034], [4.872, 4.782, 22.164], [6.621, 7.266, 23.923], [6.624, 2.015, 23.917], [3.137, 6.144, 20.242], [8.394, 0.356, 18.092], [4.871, 7.307, 21.968], [6.498, 8.493, 19.521], [4.872, 2.056, 21.963], [10.121, 2.013, 23.922], [1.374, 10.031, 22.162], [3.124, 0.645, 22.448], [1.371, 7.309, 21.973], [4.178, 0.803, 12.371], [8.4, 1.516, 19.667], [8.376, 8.559, 23.554], [3.061, 4.788, 18.4], [3.123, 9.708, 23.976], [1.371, 2.058, 21.966], [4.873, 3.307, 23.549], [10.126, 9.706, 23.979], [10.122, 7.264, 23.931], [1.33, 7.64, 19.847], [10.124, 5.897, 22.457], [1.143, 2.061, 19.827], [1.373, 3.309, 23.551], [6.626, 0.644, 22.448], [3.123, 5.897, 22.456], [6.246, 9.406, 17.421], [10.0, 8.599, 19.541], [1.246, 0.889, 18.257], [6.678, 0.702, 20.421], [6.502, 4.779, 18.808], [4.698, 7.543, 19.792], [5.128, 1.848, 19.813], [6.624, 4.455, 23.977], [6.621, 6.058, 20.362], [0.507, 9.431, 12.205], [6.962, 2.954, 19.378], [3.06, 8.786, 20.067], [10.124, 4.454, 23.979], [3.067, 10.235, 18.428], [3.122, 4.455, 23.979], [10.208, 5.117, 16.712], [5.269, 5.951, 16.107], [5.006, 5.45, 14.395], [0.51, 3.305, 15.012], [0.531, 7.807, 13.671], [1.497, 5.819, 14.711], [5.061, 4.466, 11.34], [3.184, 5.361, 13.173], [2.02, 7.466, 16.425], [2.299, 1.416, 14.365], [4.597, 3.639, 19.026], [3.899, 10.253, 14.634], [5.867, 9.334, 12.073], [1.505, 1.783, 16.072], [2.016, 1.296, 12.167], [6.321, 7.488, 16.137], [3.402, 5.726, 16.557], [8.55, 6.664, 16.265], [5.757, 10.133, 15.732], [10.307, 8.143, 15.998], [4.962, 6.057, 18.367], [2.485, 8.531, 14.619]]}, "structure_after_r2SCAN": {"cell_angstrom": [10.5, 10.5, 29.0], "elements": "O Si O O O O Si O O O Si O O Si O O Si Si Si O O Si O O O Si Si O Si O O O Si O O Si Si O O Si O Si O Si O O O O Si Si O O Si O O Si O O Si O O O O O O O Si O O O Si O O O Hf O O O O O Hf O O Hf O O Hf O O O Hf O O O Hf O O O Hf O Hf O O O O O O O O O O O Hf O O Hf Hf Hf O O Hf O O Hf Hf Hf Hf Hf Hf Hf O O O Hf Hf Hf O O O O O O Hf O O Nb O O Y O O Y Y O O Y O Nb Y O O Y O O O O", "tags": "0100100010110011011101001011001101001001100010000001001000010111011011111122122211121122122121122121112221121222221121222221212221111111211112121111111111111111111111", "positions_angstrom": [[7.891, 5.193, 6.16], [9.331, 1.858, 10.122], [6.822, 0.282, 7.889], [1.609, 0.13, 7.84], [1.758, 1.488, 10.12], [0.536, 1.276, 5.718], [8.693, 3.921, 6.824], [8.406, 7.182, 7.861], [4.246, 6.906, 11.957], [0.491, 7.145, 7.753], [8.918, 4.655, 9.928], [7.789, 1.817, 9.692], [2.058, 3.404, 5.21], [9.74, 7.282, 8.799], [9.697, 6.089, 9.934], [7.006, 8.818, 9.749], [4.563, 2.6, 8.098], [3.006, 7.676, 11.303], [0.395, 4.872, 15.047], [7.409, 4.743, 10.452], [5.439, 8.671, 7.593], [9.783, 9.487, 11.155], [3.94, 5.146, 5.071], [1.858, 6.798, 5.48], [3.052, 4.986, 9.657], [4.308, 0.776, 5.769], [6.085, 5.634, 10.717], [3.224, 0.414, 16.421], [6.03, 9.64, 8.743], [7.02, 7.79, 5.687], [8.483, 8.814, 11.917], [1.78, 6.914, 12.045], [7.302, 1.797, 8.155], [9.908, 8.673, 9.716], [4.41, 7.724, 5.325], [0.564, 7.515, 6.157], [7.016, 8.43, 11.328], [9.622, 7.086, 5.529], [4.414, 2.258, 5.021], [3.699, 3.835, 10.607], [9.584, 0.628, 11.134], [1.221, 1.483, 8.642], [6.127, 2.892, 8.196], [3.434, 6.524, 5.807], [9.736, 5.8, 14.318], [3.928, 3.719, 7.144], [5.436, 10.142, 5.412], [4.317, 1.161, 7.361], [8.194, 6.815, 6.28], [3.628, 3.622, 5.555], [8.135, 2.38, 6.871], [2.518, 3.223, 17.059], [0.884, 2.815, 6.139], [3.536, 6.479, 7.417], [10.092, 1.512, 8.752], [1.424, 10.497, 6.218], [8.848, 4.271, 8.384], [2.868, 0.084, 5.482], [5.616, 8.594, 5.976], [9.647, 3.374, 10.683], [0.703, 9.109, 5.899], [3.19, 9.298, 11.55], [2.786, 3.486, 11.898], [4.932, 10.291, 9.768], [10.112, 3.799, 6.05], [4.054, 2.615, 9.626], [3.759, 6.294, 8.979], [1.507, 2.741, 7.655], [5.355, 6.17, 9.356], [6.772, 6.861, 11.547], [4.61, 10.116, 11.348], [3.052, 7.567, 9.684], [5.295, 0.478, 18.284], [8.469, 8.392, 17.538], [10.384, 0.64, 22.336], [8.636, 10.024, 22.049], [10.408, 0.799, 20.293], [6.884, 9.702, 23.861], [8.635, 7.301, 21.857], [8.632, 2.051, 21.85], [10.583, 4.881, 18.631], [1.811, 4.005, 19.448], [10.025, 3.012, 19.034], [5.133, 8.555, 23.438], [10.422, 6.141, 20.215], [4.571, 8.563, 17.739], [1.632, 8.556, 23.442], [1.632, 4.778, 22.052], [0.284, 0.552, 16.035], [5.133, 10.025, 22.046], [8.633, 3.302, 23.436], [6.902, 4.816, 16.597], [8.634, 4.776, 22.049], [1.666, 6.259, 18.21], [8.505, 7.513, 19.612], [3.384, 2.009, 23.805], [3.388, 7.261, 23.814], [8.623, 5.825, 18.376], [6.883, 5.89, 22.34], [3.368, 1.138, 20.031], [10.244, 9.619, 17.422], [1.726, 8.881, 17.942], [5.131, 4.777, 22.05], [6.88, 7.262, 23.809], [6.882, 2.01, 23.803], [3.396, 6.134, 20.126], [8.637, 0.351, 17.998], [5.129, 7.302, 21.854], [6.737, 8.492, 19.444], [5.131, 2.051, 21.849], [10.38, 2.008, 23.808], [1.633, 10.026, 22.049], [3.383, 0.64, 22.334], [1.63, 7.304, 21.859], [4.243, 0.848, 12.312], [8.651, 1.523, 19.561], [8.635, 8.554, 23.44], [3.309, 4.775, 18.277], [3.382, 9.702, 23.862], [1.63, 2.053, 21.852], [5.132, 3.302, 23.435], [10.385, 9.701, 23.865], [10.38, 7.259, 23.818], [1.579, 7.632, 19.734], [10.383, 5.892, 22.343], [1.393, 2.07, 19.729], [1.631, 3.304, 23.438], [6.885, 0.639, 22.334], [3.382, 5.892, 22.342], [6.48, 9.409, 17.313], [10.238, 8.586, 19.44], [1.522, 0.915, 18.157], [6.931, 0.71, 20.311], [6.752, 4.772, 18.672], [4.944, 7.535, 19.672], [5.383, 1.856, 19.701], [6.882, 4.45, 23.863], [6.885, 6.032, 20.246], [0.512, 9.423, 12.192], [7.205, 2.945, 19.24], [3.308, 8.777, 19.969], [10.382, 4.449, 23.865], [3.317, 10.242, 18.341], [3.381, 4.45, 23.865], [10.408, 5.091, 16.622], [5.514, 5.946, 15.986], [5.208, 5.459, 14.284], [0.727, 3.3, 14.92], [0.657, 7.803, 13.647], [1.696, 5.832, 14.676], [5.031, 4.513, 11.347], [3.329, 5.374, 13.118], [2.262, 7.48, 16.323], [2.488, 1.397, 14.303], [4.855, 3.644, 18.895], [4.12, 10.267, 14.534], [5.86, 9.33, 12.054], [1.733, 1.764, 16.006], [2.041, 1.252, 12.152], [6.552, 7.495, 16.013], [3.647, 5.74, 16.448], [8.74, 6.628, 16.174], [5.973, 10.14, 15.644], [10.526, 8.123, 15.933], [5.231, 6.058, 18.233], [2.683, 8.552, 14.523]]}, "run_times": ["melt and quench of 2 cells with the learned potential PET-MAD, 64 runs (166 atoms): 2,129 to 5,341 s each on 4 vCPUs (AMD EPYC, Intel Xeon).", "r²SCAN relaxation, 128 runs (166 atoms): 112 to 781 s each on 16 vCPUs (AMD EPYC, Intel Xeon).", "HSE06 single point, 4 runs (166 atoms): 390 to 720 s each on 16 vCPUs (AMD EPYC, Intel Xeon)."]}